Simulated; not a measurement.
{"formula": "NaIn2AlCl6", "space_group": "P-3m1", "property": "relaxed structure and formation energy", "method": {"name": "r²SCAN+rVV10", "program": "dft"}, "notes": ["A learned potential took the relaxation's first steps, and DFT finished it. No distortion of lower symmetry was looked for, except any that an order of spins or orbitals brings, so the crystal may be unstable against one.", "The hull is built from a list of measured and predicted phases of these elements, in the same method. Most of those were relaxed by a learned potential and then loosely by DFT, which in a few left the potential's cell as it was.", "The formation energy is relative to bcc Na, fcc In, fcc Al and Cl₂ molecules.", "Our list of phases has no other structure of this formula, so none was compared.", "The gap of a halide in r²SCAN+rVV10 is typically 25 to 35% too narrow, by our tests."], "values": {"formation_energy_eV_per_atom": -1.56, "energy_above_hull_meV_per_atom": 38, "cohesive_energy_eV_per_atom": 3.36, "band_gap_eV": 4.02, "gap_is_direct": true, "least_direct_gap_eV": 4.02, "density_g_per_cm3": 3.03, "volume_Å3_per_atom": 26.95, "magnetic_order": "none", "dimensions_of_bonding": 3, "is_polar": false, "nearest_neighbours_Å": {"Al–Cl": 2.33, "Na–Cl": 2.73, "In–Cl": 3.13}, "neighbours": {"Na": "6 Cl at 2.73 Å", "In": "9 Cl (3 at 3.13 and 6 at 3.45 Å)", "Al": "6 Cl at 2.33 Å [AlCl₆ octahedron]", "Cl": "1 Al at 2.33 Å, 1 Na at 2.73 Å and 3 In (1 at 3.13 and 2 at 3.45 Å)"}, "shortest_distances_of_other_pairs_Å": {"Na–Al": 3.29}, "lowest_mixture_of_other_formulas": [{"formula": "InAlCl4", "space_group": "P2_1/c", "share_of_atoms": 0.6, "formation_energy_eV_per_atom": -1.61, "structure_is_by_analogy": true}, {"formula": "NaCl", "space_group": "Fm-3m", "share_of_atoms": 0.2, "formation_energy_eV_per_atom": -2.147, "structure_is_from": "the Materials Project"}, {"formula": "In7Cl9", "space_group": "Pa-3", "share_of_atoms": 0.178, "formation_energy_eV_per_atom": -1.137, "structure_is_from": "the Materials Project"}, {"formula": "In", "share_of_atoms": 0.022}], "energy_above_that_mixture_meV_per_atom": 38}, "structure": {"cell": {"a": 6.872, "c": 6.59}, "sites": [["Na", "1a", 0, 0, 0], ["In", "2d", "1/3", "2/3", 0.3472], ["Al", "1b", 0, 0, 0.5], ["Cl", "6i", 0.1603, 0.8397, 0.704]], "relaxed_in": "r²SCAN+rVV10", "before_relaxation": {"source": "a calculated one from the Alexandria database", "space_group": "P-3m1", "cell": {"a": 7.097, "c": 6.877}, "sites": [["Na", "1a", 0, 0, 0], ["In", "2d", "1/3", "2/3", 0.3723], ["Al", "1b", 0, 0, 0.5], ["Cl", "6i", 0.1557, 0.8443, 0.6991]]}}, "notes_on_the_results": {"notes": ["Through its 6 Cl, Na shares faces with 2 Al, edges with 6 In, and corners with 6 In. Through its 9 Cl, In shares faces with 3 In and 3 Al, edges with 3 Na, and corners with 3 Na and 6 In. Through its 6 Cl, Al shares faces with 2 Na and 6 In.", "No moments survive from a start with parallel spins.", "The band gap is direct, at M."], "on_the_method": {"known_error": "On compounds with a large volume per atom in our tests, it missed measured formation enthalpies by 0.06 eV per atom and volumes by 1.7% on average. Its competing phases and elements may have used any of our builds. Put on one zero, their energies agreed within 0.13 meV per atom in nine of ten, but about one magnetic run in fifty ended in another state."}}, "run_times": {"relaxation_and_ground_state": ["The learned potential PET-MAD, first guess at the structure, which DFT may not use (10 atoms): 11 s on 4 vCPUs (AMD EPYC).", "r²SCAN+rVV10 single point (10 atoms, 48 k-points, spin-polarised): 19 s on 4 vCPUs (Intel Xeon).", "r²SCAN+rVV10 relaxation (10 atoms, 48 k-points, 7 steps): 28 s on 4 vCPUs (Intel Xeon).", "r²SCAN+rVV10 relaxation (10 atoms, 180 k-points, 2 steps): 9 s on 16 vCPUs (Intel Xeon).", "r²SCAN+rVV10 single point with band energies, 2 runs (10 atoms, 48 k-points): 10 s (bands at 6 k-points) and 19 s (bands at 39 k-points) on 4 vCPUs (Intel Xeon).", "Together these used 8.2 vCPU-minutes."]}}